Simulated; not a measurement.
{"formula": "Zr2Ni2AlBi", "space_group": "I-42d", "property": "Bader charges", "method": {"name": "r²SCAN, with Bader's analysis of the density", "program": "our DFT code", "known_error": "In our tests on over 100 crystals, our DFT code's and VASP's mean charges of an element differed by 0.01 e in the median, and by about 0.3 e at most, in perchlorates, where our DFT code's match a calculation with all the electrons."}, "notes": ["A Bader charge is not an oxidation state: in a salt it's usually smaller, and in an alloy it also counts how the atoms share the space.", "Our own script averages the atoms' charges, and gives any maximum of the density on a bond between two like atoms of a non-metal or metalloid to those atoms.", "The values leave out spin–orbit coupling.", "The remaining notes are on the crystal's structure and ground state.", "In an intermetallic compound, boride, carbide or silicide of a transition metal, the gap in r²SCAN can be too wide as well as too narrow."], "structure": {"cell": {"a": 6.09, "c": 12.172}, "sites": [["Zr", "8c", 0, 0, 0.2425], ["Ni", "8d", 0.2361, 0.25, 0.125], ["Al", "4a", 0, 0, 0], ["Bi", "4b", 0, 0, 0.5]], "relaxed_in": "r²SCAN", "starting_structure": "a calculated one from the Open Quantum Materials Database"}, "values": {"mean_charges_e": {"Zr": 1.51, "Ni": -1.76, "Al": 1.13, "Bi": -0.62}, "mean_basin_volumes_Å3": {"Zr": 15.4, "Ni": 21.2, "Al": 12.0, "Bi": 27.7}}, "ground_state": {"method": "r²SCAN", "program": "our DFT code", "energy_above_hull_meV_per_atom": 0, "magnetic_order": "none"}, "run_times": {"this_property": ["Our DFT code, r²SCAN single point with Bader charges (12 atoms, 200 k-points): 44 s on 4 vCPUs (AMD EPYC)."]}}